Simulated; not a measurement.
{"formula": "BaCaS2", "space_group": "P4/nmm", "property": "effective masses", "method": {"name": "r²SCAN+rVV10 without spin–orbit coupling or phonons, as the bare bands' conductivity masses, averaged over each edge's carriers at 300 K", "program": "The DFT code and BoltzTraP2 26.3.1", "known_error": "In our tests against HSE06 with spin–orbit coupling, r²SCAN's mean masses were 8% off for the electrons of 12 semiconductors and 13% off for the holes of nine, which were mostly too light."}, "notes": ["A carrier's mass is the harmonic mean over directions.", "The distance to the next band is the least at one k-point, among the states within 0.1 eV of the edge.", "Spin–orbit coupling splits a degenerate valence top, and can make the holes' density-of-states mass lighter.", "The remaining notes are on the crystal's structure and ground state.", "The gap in r²SCAN+rVV10 is typically 20 to 30% too narrow, by our tests."], "structure": {"origin_choice": 2, "cell": {"a": 4.329, "c": 12.019}, "sites": [["Ba", "2c", 0.25, 0.25, 0.1326], ["Ca", "2c", 0.25, 0.25, 0.6167], ["S", "2c", 0.25, 0.25, 0.3873], ["S", "2c", 0.25, 0.25, 0.8584]], "relaxed_in": "r²SCAN+rVV10", "starting_structure": "a calculated one from the Open Quantum Materials Database"}, "values": {"electron_mass_mₑ": 0.48, "electron_masses_by_direction_mₑ": {"in the ab plane": 0.33, "along c": 4.6}, "electron_density_of_states_mass_mₑ": 0.71, "effective_density_of_conduction_states_at_300_K_per_cm3": 1.5e+19, "conduction_bottom_at": "Γ", "distance_to_the_next_conduction_band_eV": 0.49, "hole_mass_mₑ": 1.0, "hole_masses_by_direction_mₑ": {"in the ab plane": 0.77, "along c": 3.0}, "hole_density_of_states_mass_mₑ": 2.3, "effective_density_of_valence_states_at_300_K_per_cm3": 8.9e+19, "valence_top_at": "Γ", "distance_to_the_next_valence_band_eV": 0.0}, "ground_state": {"method": "r²SCAN+rVV10", "program": "dft", "energy_above_hull_meV_per_atom": 90, "magnetic_order": "none"}, "notes_on_the_results": {"notes": ["Two bands meet at the valence top, to within 5 meV."]}, "run_times": {"this_property": ["r²SCAN+rVV10 single point with band energies, 2 runs (8 atoms, 50 k-points): 8 s (bands at 1 k-point) and 15 s (bands at 40 k-points) on 4 vCPUs (Intel Xeon).", "r²SCAN+rVV10 single point with band energies, 5 runs (8 atoms, 50 k-points): from 6 s (bands at 249 k-points) to 30 s (bands at 136 k-points) on 16 vCPUs, summing to 73 s.", "BoltzTraP2, band interpolation and Boltzmann transport (8 atoms, 9 bands, 642 irreducible k-points): 15 s on 4 vCPUs (Intel Xeon).", "Together these used 22 vCPU-minutes."]}}